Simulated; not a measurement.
{"formula": "Bi3InMo2O12", "space_group": "C2/c", "property": "point defect", "of": {"defect": "Pb on Bi's site", "site": ["Bi", "4e", 0, 0.1601, 0.25]}, "method": {"name": "HSE06 supercell at one k-point, with the atoms held where r²SCAN left them after a search in PBEsol, and corrected for its size", "program": "VASP 6.6.1, with our DFT code for the band gap and the permittivities, and pydefect 0.10.1 for the correction", "known_error": "Only two deep acceptors' levels were checked, which were 0.06 and 0.13 eV deeper than measured; it binds localised holes less deeply than our study in r²SCAN, by up to 2 eV in the widest gaps."}, "notes": ["Spin–orbit coupling is left out, and could move a level in the 6p shell of Pb by half an eV or more, though hardly one in its 6s shell.", "Only the nearest neighbours are listed, so longer bonds may be left out.", "The remaining notes are on the crystal's structure and ground state.", "With spin–orbit coupling a gap in r²SCAN is usually too narrow, so it needn't be nearer the real one than the gap without."], "caution": "Some of these results are doubtful; see the notes after them.", "values": {"host_band_gap_eV": 3.96, "stable_charges": [1, 0, -1], "transition_levels": [{"charges": "+1/0", "above_valence_band_eV": 0.75, "below_conduction_band_eV": 3.2}, {"charges": "0/-1", "above_valence_band_eV": 0.77, "below_conduction_band_eV": 3.18}]}, "structure": {"cell": {"a": 17.058, "b": 11.62, "c": 5.37, "beta": 104.87}, "sites": [["Bi", "4e", 0, 0.1601, 0.25], ["Bi", "8f", 0.1563, 0.3822, 0.4352], ["In", "4e", 0, 0.5937, 0.25], ["Mo", "8f", 0.1683, 0.1276, 0.9274], ["O", "8f", 0.0516, 0.2921, 0.5255], ["O", "8f", 0.0854, 0.477, 0.0869], ["O", "8f", 0.0957, 0.0428, 0.7197], ["O", "8f", 0.1159, 0.2146, 0.118], ["O", "8f", 0.2163, 0.2126, 0.7381], ["O", "8f", 0.2466, 0.045, 0.1326]], "relaxed_in": "r²SCAN", "starting_structure": "a guess, made by putting other elements into another crystal's structure, and relaxing or resizing it with learned potentials"}, "ground_state": {"method": "r²SCAN", "program": "our DFT code", "energy_above_hull_meV_per_atom": 0, "magnetic_order": "none"}, "notes_on_the_results": {"notes": ["Charges from +1 to −1 were calculated, in a supercell of 72 atoms whose images lie 10.6 Å apart. There, at one mean-value k-point, away from Γ, VASP relaxed ten defect structures with PBEsol, and then, with r²SCAN, the best at each charge that the defect held. A relaxation stops, often at its first step in the second functional, once it is predicted to gain under 4 meV more in the first or 8 meV in the second, and that gain is counted. One that runs out of steps may have up to 50 meV left. The size correction (after Kumagai and Oba) uses a static permittivity of 21 to 27 by axis. Of two sites it is on the one that is lowest at a charge of −1, by 0.15 eV in PBEsol. Its other charges were started only there, and on another site its levels may differ.", "VASP then ran HSE06 on four of the defect's structures and on the perfect cell, with the atoms held. Those are the states that were stable in r²SCAN or might become so, and the hybrid hasn't tested any other charge. The valence-band top is the perfect cell's highest level, moved by r²SCAN's step from its k-point to the true top, and the gap of 4.0 eV is HSE06's by our DFT code. These values leave out spin–orbit coupling, which narrows the ground state's gap by 0.15 eV.", "As the Fermi level rises through the gap, the defect's charge goes from +1 to 0, then −1. (+1/0) lies 0.75 eV above the valence-band top and 3.20 eV below the conduction-band bottom. (0/−1) lies 0.77 eV above the valence-band top and 3.18 eV below the conduction-band bottom.", "Counting from the valence-band top, the study from r²SCAN's energies, in the same gap, has (+1/0) at 0.85 eV; (0/−1) at 0.93 eV. That study's energy at a charge of 0 isn't plain r²SCAN's, whose self-interaction tends to spread a carrier. The trapped hole's energy is taken from its orbital, as calculated in the same structure without that carrier.", "At a charge of −1, it has 4 O at 2.32 to 2.51 Å, where Bi had 4 O at 2.16 to 2.35 Å. At a charge of 0, with one unpaired electron and 62% of the atoms' spin on one Pb and two O, it has 4 O at 2.22 to 2.39 Å, where Bi had 4 O at 2.16 to 2.35 Å. At a charge of +1, it has 7 O at 2.19 to 2.57 Å, where Bi had 4 O at 2.16 to 2.35 Å.", "With self-interaction taken out, the study in r²SCAN traps a hole 0.93 eV from the valence-band top, at a charge of 0. Methods can differ by half an eV or more on such a carrier, even on one structure.", "The charge 0 is stable by only 0.01 eV, which is within this method's error, so it may not be stable at all. In such a compound of Bi and Mo, HSE06's gap may be too wide as well as too narrow, and the levels' depths err with it.", "The remaining notes are on the crystal's structure and ground state.", "The ground state's band edges weren't searched for again with spin–orbit coupling, so its gap with that may be too wide.", "Without spin–orbit coupling, a wide gap in r²SCAN of an oxide of Bi is typically within about 10% of the measured edge of absorption."]}, "run_times": {"this_property": ["Our DFT code, r²SCAN single point (36 atoms, 24 k-points): 15 s on 4 vCPUs (AMD EPYC).", "Our DFT code, r²SCAN single point (36 atoms, 105 k-points): 13 s on 16 vCPUs (AMD EPYC).", "Our DFT code, HSE06 single point with band energies (36 atoms, 12 k-points, bands at 4 k-points): 4.5 min on 16 vCPUs (Intel Xeon).", "Our DFT code, r²SCAN single point with band energies (36 atoms, 45 k-points, bands at 4 k-points): 21 s on 16 vCPUs (Intel Xeon).", "Our DFT code, r²SCAN DFPT Γ-point phonons, permittivity and Born charges with their ground state (36 atoms, 24 k-points, further k-points of its own for the field's response): 4.0 min on 16 vCPUs (Intel Xeon).", "pydefect, finite-size charge corrections, 20 runs: 2 to 3 s each on 4 vCPUs, summing to 44 s.", "Its runs, timed or not, include those on the perfect crystal, and the semilocal search for the defect's structures."]}}